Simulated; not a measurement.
{"formula": "KBaAuS2", "space_group": "P2/c", "property": "refractive index and optical absorption", "method": {"name": "r²SCAN+rVV10 by independent particles, moved to HSE06's gap, without excitons, local fields, phonons or spin–orbit coupling", "program": "dft", "known_error": "In our tests on 54 crystals with direct gaps over 1.2 eV, it missed the refractive index measured below the gap by 3% on average, while Abbe numbers were about a quarter too high, and absorption near the edge was often only half the measured."}, "notes": ["If p, d or f levels of Au form a band edge, spin–orbit coupling mixes them, which can brighten a weak or forbidden transition, though not one that parity forbids, and can shrink the spread between polarisations.", "The onsets share the error of HSE06's gap. In our tests on 150 semiconductors to which it gave 1 to 4 eV, HSE06 missed the measured gap by 0.3 eV on average, and was up to about 1 eV too narrow in ionic ones.", "The remaining notes are on the crystal's structure and ground state.", "The gap in r²SCAN+rVV10 is typically 20 to 30% too narrow, by our tests.", "With spin–orbit coupling a gap in r²SCAN+rVV10 is usually too narrow, so it needn't be nearer the real one than the gap without."], "caution": "Some of these results are doubtful; see the notes after them.", "structure": {"cell": {"a": 7.278, "b": 4.94, "c": 8.404, "beta": 104.05}, "sites": [["K", "2e", 0, 0.4706, 0.25], ["Ba", "2f", 0.5, 0.7687, 0.25], ["Au", "2a", 0, 0, 0], ["S", "4g", 0.2797, 0.247, 0.0415]], "relaxed_in": "r²SCAN+rVV10", "starting_structure": "a calculated one from the Alexandria database"}, "values": {"refractive_index_at_long_wavelengths": 2.14, "electronic_permittivity": 4.59, "refractive_index_at_589_nm": 2.24, "refractive_index_at_589_nm_by_polarisation": {"along c": 2.09, "along b": 2.26, "perpendicular to the bc plane": 2.37}, "birefringence_at_long_wavelengths": 0.231, "birefringence_at_589_nm": 0.279, "abbe_number": 15, "onset_of_direct_absorption_at_1_per_μm_eV": 3.44, "onset_above_band_gap_eV": 0.26, "onset_of_direct_absorption_at_10_per_μm_eV": 3.72, "direct_absorption_at_589_nm_per_μm": 0, "efficiency_of_an_ideal_solar_cell_0.5_μm_thick_by_direct_absorption_percent": 1.4}, "ground_state": {"method": "r²SCAN+rVV10", "program": "dft", "energy_above_hull_meV_per_atom": 44, "magnetic_order": "none"}, "notes_on_the_results": {"notes": ["Every transition is moved up by 0.68 eV, which makes the least direct gap 3.35 eV, as in HSE06. The band gap in HSE06 is 3.18 eV, and without phonons nothing is absorbed between the two.", "The transition across r²SCAN+rVV10's least direct gap, at Γ, is weak: its Kane energy 2|p|²/m is 0.71 eV, as a mean over polarisations. The first transition at that point whose mean Kane energy is 1 eV or more lies 1.27 eV higher.", "Some polarisation reaches 1 per μm at 3.37 eV, and at 3.68 eV all of them do, a spread of 0.31 eV. The first polarisation lies at 32° from a and the last at 6° from c, 78° apart.", "Up to 10 eV, the mean ε₂, smoothed by 0.1 eV, has a peak of 7.6 at 5.8 eV.", "Sunlight (AM1.5G) offers 1.1 mA/cm² above the band gap of 3.18 eV, of which a film 500 nm thick on a mirror, with no reflection at its front, absorbs 0.6 by direct transitions. With only the radiative loss of a perfect absorber with that gap, a film's efficiency would be 1.4%.", "Spin–orbit coupling, which is left out, narrows the least direct gap by 0.09 eV, and may move the onsets by as much."]}, "run_times": {"this_property": ["HSE06 single point with band energies (10 atoms, 36 k-points, bands at 8 k-points): 19 s on 16 vCPUs (Intel Xeon).", "r²SCAN+rVV10 single point with independent-particle optics (10 atoms, 60 k-points, 30-point k-mesh for the optics, 112 bands, k·p interpolation between the k-points): 42 s on 4 vCPUs (Intel Xeon).", "r²SCAN+rVV10 single point with independent-particle optics (10 atoms, 60 k-points, 1 k-point for the optics, 33 empty bands): 25 s on 4 vCPUs (Intel Xeon).", "Together these used 9.5 vCPU-minutes."]}}